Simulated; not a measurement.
{"fragment": "CHOH", "formula": "CH2O", "face": "NiSi(111)", "about": "Part of a network of reactions for the thermal atomic layer deposition of NiSi on itself. The slab was cut from the crystal at rev-vdW-DF2's lattice (a = 5.156, b = 3.364, c = 5.600 Å), and is 8.2 Å thick, with its lowest 57% of atoms held and Ni and Si outermost. In rev-vdW-DF2 it had the lowest surface energy, by only 1 to 3%, of 39 endings of 9 low-index faces that aren't polar, each in its smallest cell, at chemical potentials midway between those of the film's equilibria with its two neighbouring solids. In rev-vdW-DF2's tests of this slab with Cl, CO and an adatom, a finer k-mesh than the energies' moved an energy of adsorption by up to 0.01 eV (0.8%), a wider cell (where the site was the same) by 0.009 eV (0.7%), and more held layers by 0.03 eV (2.3%), where the percentages are of those energies' mean size.", "method": "Plane-wave PAW DFT. rev-vdW-DF2 made the structures and vibrations, from starts that learned potentials proposed, and r²SCAN+rVV10, optB88-vdW and RPBE are single points on those structures. optB88-vdW is close kin to rev-vdW-DF2, so their agreement shows little, and RPBE has no dispersion, so it binds large fragments too weakly. A star marks what is adsorbed. Each fragment is alone in its cell on a clean face, where a film that grows is crowded and rough. Energies are electronic, with no zero-point energy unless they say so. The slab is Ni42Si48, with its lowest 51 atoms held, in a cell of 1.16 nm² by 22.5 Å, with a dipole correction. Its k-mesh is 2×2 shifted for structures and 3×3 shifted for energies, which are extrapolated from a Gaussian smearing of 0.2 eV. Each energy had a search for lower electronic states. rev-vdW-DF2's also tested for a magnet, and the other methods have spin only where it found one. Free molecules and solids were relaxed in rev-vdW-DF2 too, in cells and meshes of their own, and each method has one cutoff for them and the slab. Atoms count as bonded within 1.22 times the sum of their covalent radii plus 0.1 Å, and hollows of different stacking aren't told apart. Wavenumbers are with the slab held still, so by the reduced mass the stretch of a bond to one of its atoms is too low, by up to about half where that atom is much the lighter.", "search": "The learned potential PET-MAD relaxed 40 starts, which were made by docking it at random sites. It then tried 16 changes to the lowest. Another learned potential relaxed 96 more starts. DFT relaxed 5 of the proposed structures.", "known_errors": ["Against 9 binding energies of H, O and small molecules on Ru, Rh and Ir, derived from measurements, the mean absolute error was 0.33 eV (29% of the mean size) in rev-vdW-DF2, 0.49 (43%) in r²SCAN+rVV10, 0.33 (29%) in optB88-vdW and 0.29 (25%) in RPBE. In rev-vdW-DF2, all of them were too strong. RPBE's error is mostly that of NH₃ and two alkanes, which it binds too weakly or not at all. In rev-vdW-DF2, 7 differences between them of over 0.2 eV (0.61 on average) were 25% off, and 100% had the right sign. So rev-vdW-DF2 missed our pass mark (0.2 eV and 25%, with differences under 50% off and 85% right in sign). Trends between faces are barely tested. No measured case had a halogen, a precursor or a large ligand, or was on Mo or a compound.", "A random 75 early fragments were searched again, about three times as hard and from another seed. In rev-vdW-DF2 that found a state over 0.1 eV lower (3% of a mean formation energy) in 6 of them, by at most 0.8 eV. The larger ones among them had had about 50 to 65 starts on PET-MAD, where later ones have 112."], "formation_energy_eV": {"reaction": "CH4(g) + H2O(g) → CHOH* + 2 H2(g)", "rev-vdW-DF2": 1.21, "r²SCAN+rVV10": 1.16, "optB88-vdW": 1.2, "RPBE": 1.96, "range": "0.80 eV, 58% of their mean size (0.05 eV without RPBE)", "signs": "agree"}, "in_rev-vdW-DF2": {"bonded": "C to 2 Si; O to 1 Si", "bonds_to_the_slab_Å": {"C1–Si(s)": [1.92, 1.95], "O3–Si(s)": [1.98]}, "own_bonds_Å": {"C1–H2": 1.1, "C1–O3": 1.54, "O3–H4": 0.98}, "bader_charge_e": -1.4, "bader_charges_e": {"C1": -0.91, "H2": 0.07, "O3": -1.13, "H4": 0.57}, "work_function_eV": {"clean": 4.92, "with_it": 4.44}, "largest_move_of_a_slab_atom_Å": 0.21, "wavenumbers_cm-1": "186 223 350 496 564 626 669 852 1111 1191 3002 3471", "poses_and_their_eV_above_it_on_the_structures_mesh": [["C to 2 Si", 0.0], ["C to 2 Si; O to 1 Si", 0.0], ["C to 2 Si", 0.09], ["C to 2 Si", 0.17]], "structure_Å": "C1 0.00 0.00 1.04; H2 -0.49 -0.32 1.97; O3 1.11 0.98 1.47; H4 0.66 1.79 1.79; Si(s) -1.06 0.85 -0.32; Si(s) 0.78 -1.31 -0.18; Si(s) 2.22 1.41 -0.12"}, "run_times": ["a search for a fragment's poses with the learned potential PET-MAD (94 atoms): 315 s on 16 vCPUs (AMD EPYC).", "relaxations with a learned potential, and not DFT (94 atoms): 5 s on one shared H100.", "rev-vdW-DF2 relaxation of a slab, 6 runs (90 to 94 atoms): 40 to 126 s each on 16 vCPUs (AMD EPYC).", "rev-vdW-DF2 single point on a slab, with a search for lower electronic states, 4 runs (90 to 94 atoms): 17 to 384 s each on 16 vCPUs (AMD EPYC).", "r²SCAN+rVV10 single point on a slab, with a search for lower electronic states, 2 runs (90 to 94 atoms): 106 to 190 s each on 16 vCPUs (AMD EPYC).", "optB88-vdW single point on a slab, with a search for lower electronic states, 2 runs (90 to 94 atoms): 37 to 88 s each on 16 vCPUs (AMD EPYC).", "RPBE single point on a slab, with a search for lower electronic states, 2 runs (90 to 94 atoms): 27 to 49 s each on 16 vCPUs (AMD EPYC).", "rev-vdW-DF2 force constants of an adsorbate by finite differences in the DFT code (94 atoms): 412 s on 16 vCPUs (AMD EPYC)."]}